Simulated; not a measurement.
{"formula": "FrNiCl3", "space_group": "P6_3/mmc", "property": "band gap", "method": {"name": "HSE06, without phonons or spin–orbit coupling, but for the values that name the coupling", "program": "dft", "known_error": "In our tests on 44 magnetic insulators of 3d metals, HSE06 missed the measured gap, mostly an edge of absorption, by 0.7 eV on average, and was usually too wide."}, "notes": ["Whether the gap is direct is judged in the zone of the magnetic cell, which is twice as large as the crystal's primitive cell and folds its bands.", "Excitations within a partly filled d shell can absorb light far below this gap.", "That is with the moments along c, and is only an estimate, since a magnet's band edges may be other states in the two methods.", "The remaining notes are on the crystal's structure and ground state.", "Nearly all the compounds of Fr from which the hull is built are copies of like elements' compounds, so a missing competing phase is likelier than usual.", "r²SCAN+U+rVV10 can choose the wrong magnetic order, or give one to a crystal that really has none."], "structure": {"cell": {"a": 7.231, "c": 5.932}, "sites": [["Fr", "2c", "1/3", "2/3", 0.25], ["Ni", "2a", 0, 0, 0], ["Cl", "6h", 0.8476, 0.6952, 0.25]], "relaxed_in": "r²SCAN+U+rVV10 (U = 2.4 eV on Ni)", "starting_structure": "a guess, made by putting other elements into another crystal's structure, with its cell estimated from like compounds, by learned potentials and a fit to DFT's volumes"}, "values": {"band_gap_eV": 4.47, "gap_type": "direct", "least_direct_gap_eV": 4.47, "band_gap_with_spin_orbit_eV": 4.43, "sizes_of_the_largest_moments_within_atomic_spheres_μB": {"Ni": 1.68}}, "ground_state": {"method": "r²SCAN+U+rVV10", "program": "dft", "energy_above_hull_meV_per_atom": 0, "band_gap_eV": 3.42, "band_gap_with_spin_orbit_eV": 3.37, "magnetic_order": "antiferromagnetic"}, "notes_on_the_results": {"notes": ["The gap with spin–orbit coupling is HSE06's, less the 0.04 eV that the coupling takes from the gap in r²SCAN+U+rVV10 on this structure."]}, "run_times": {"this_property": ["HSE06 single point with band energies (20 atoms, 8 k-points, bands at 4 k-points, spin-polarised): 57 s on 32 vCPUs (Intel Xeon)."]}}